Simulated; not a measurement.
{"material": "amorphous TaYO₄ on 4H-SiC", "family": "amorphous insulators on GaN and silicon carbide", "design": {"channel": "4H-SiC", "host": "Y", "guest": "Ta", "share": 0.5, "nitrogen": 0}, "what": "one cell of amorphous TaYO₄", "formula": "Ta16Y16O64", "method": "Quenched from the melt with the learned potential PET-MAD, which also gave the vibrations, and relaxed with its cell in r²SCAN (our DFT code). The gap with vibrations is from one snapshot, so its difference from the gap at rest is noisy. A gap is at Γ. It passes over one filled level for every 20 anions, and up to as many empty ones that are spread over fewer than ten atoms. The optical permittivity is from r²SCAN in VASP.", "check_against_measurements": {"summary": "Barriers for holes were compared with 18 photoemission values from three groups, mostly of simple oxides on GaN. A change of insulator within one group's values was 0.63 eV off, against 1.03 eV for predicting no change, but among the metal oxides alone it was hardly better than predicting no change. Barriers for electrons failed the same check (1.6 eV off, no better than no change), and oxynitrides, the interface's own dipole and the other properties are unchecked.", "properties": {"barrier for holes": {"bar": "missed, with an error in a change of 0.63 eV, where 0.5 was allowed and predicting no change gives 1.03", "least_change_taken_as_resolved": "0.65 eV"}}, "failed": {"barrier for electrons": "an error in a change of 1.63 eV, against a bar of 0.50 and 1.60 for predicting no change"}}, "known_limit": "Against 12 measured cases on GaN and SiC, ten of this method's conduction edges were within about 0.8 eV, as often high as low. MgO's was about 3 eV too low, and that of an oxide of Al and Ti 1.5 eV too high. So a change in the barrier for electrons between insulators was no better than predicting none.", "caveats": ["By our own rule, a cell is partly crystallised if its cations' strongest Bragg peak is over half a perfect crystal's. Glassy ones have 0.15 to 0.4 of it, and some lie between.", "The hybrid's gaps of these glasses can miss those of real films by about 2 eV either way. Silica's is 9.9 eV against a measured 8.9 (Afanas'ev and Stesmans, 2000), and MgO's barriers on GaN are 2.3 eV for holes and 0.1 for electrons, against a measured 1.2 and 2.8 (Supardan and colleagues, 2019)."], "quench_ps": 14.1, "partly_crystallised": false, "density_g_cm3": 6.734, "optical_permittivity_zz": 4.114, "gap_ev": {"r2scan": 4.169, "hse06": 5.121, "dielectric_dependent_pbe0": 5.827, "dielectric_dependent_pbe0_with_vibrations": 5.841}, "cations": {"Ta": {"anions_around": 6.062, "median_bond_angstrom": 1.99}, "Y": {"anions_around": 7.5, "median_bond_angstrom": 2.323}}, "largest_force_left_ev_angstrom": 0.025, "structure_from_learned_potential": {"lattice_angstrom": [[11.042, 0.0, 0.0], [0.0, 11.042, 0.0], [0.0, 0.0, 11.042]], "sites_fractional": [["Y", 0.2409, 0.2411, 0.7705], ["Ta", 0.2692, 0.0311, 0.3205], ["O", 0.6231, 0.5246, 0.8533], ["Ta", 0.0508, 0.3384, 0.5425], ["O", 0.7498, 0.6504, 0.6425], ["O", 0.1095, 0.4649, 0.6275], ["O", 0.4135, 0.3208, 0.2765], ["Ta", 0.7671, 0.1652, 0.5938], ["O", 0.173, 0.4207, 0.8618], ["Y", 0.9589, 0.521, 0.2866], ["O", 0.9365, 0.9294, 0.1545], ["O", 0.04, 0.2244, 0.7304], ["Ta", 0.7712, 0.256, 0.2808], ["O", 0.552, 0.5209, 0.626], ["O", 0.4627, 0.7472, 0.6026], ["O", 0.4293, 0.0795, 0.1981], ["O", 0.8734, 0.3168, 0.5616], ["O", 0.9073, 0.3176, 0.9227], ["O", 0.4282, 0.2641, 0.701], ["O", 0.9714, 0.5359, 0.8542], ["Ta", 0.5977, 0.5703, 0.03], ["O", 0.6286, 0.0621, 0.6172], ["Y", 0.5244, 0.1098, 0.7997], ["O", 0.7961, 0.4166, 0.3322], ["Y", 0.8117, 0.6621, 0.8376], ["O", 0.9738, 0.7184, 0.7089], ["Y", 0.8951, 0.9261, 0.3592], ["O", 0.3523, 0.131, 0.9267], ["O", 0.9816, 0.5498, 0.092], ["O", 0.1761, 0.368, 0.0689], ["Ta", 0.0039, 0.7637, 0.1253], ["Y", 0.0956, 0.0259, 0.5866], ["Y", 0.7298, 0.468, 0.5247], ["Y", 0.4768, 0.261, 0.48], ["O", 0.9179, 0.7636, 0.9791], ["O", 0.6034, 0.0349, 0.9676], ["O", 0.7351, 0.846, 0.8142], ["Y", 0.1394, 0.6126, 0.7649], ["O", 0.3646, 0.5084, 0.7401], ["O", 0.2502, 0.0283, 0.7239], ["O", 0.1934, 0.6236, 0.9702], ["Ta", 0.5299, 0.4083, 0.7631], ["Ta", 0.2964, 0.4892, 0.991], ["Y", 0.2219, 0.9671, 0.9194], ["O", 0.8963, 0.2962, 0.1512], ["O", 0.7184, 0.4381, 0.0457], ["O", 0.689, 0.7033, 0.0133], ["Ta", 0.8946, 0.7196, 0.5604], ["O", 0.5538, 0.5595, 0.1967], ["O", 0.0055, 0.9816, 0.7788], ["O", 0.6452, 0.3224, 0.6493], ["O", 0.7788, 0.8379, 0.5], ["O", 0.3588, 0.4287, 0.4912], ["Y", 0.2973, 0.7316, 0.1247], ["Y", 0.3427, 0.2374, 0.1042], ["O", 0.8696, 0.1189, 0.3], ["O", 0.4183, 0.3779, 0.9336], ["O", 0.5719, 0.4441, 0.4053], ["O", 0.3913, 0.8785, 0.0244], ["O", 0.4701, 0.9275, 0.7453], ["O", 0.1035, 0.012, 0.3683], ["Ta", 0.3906, 0.574, 0.578], ["Y", 0.0081, 0.123, 0.1476], ["Y", 0.6377, 0.8488, 0.6484], ["Y", 0.2016, 0.7513, 0.4123], ["O", 0.8896, 0.0638, 0.5387], ["O", 0.6652, 0.2222, 0.1488], ["O", 0.6811, 0.2151, 0.4289], ["O", 0.257, 0.9086, 0.5238], ["O", 0.8455, 0.1067, 0.9928], ["O", 0.6267, 0.2786, 0.8831], ["O", 0.1299, 0.682, 0.2376], ["O", 0.2047, 0.1287, 0.1906], ["O", 0.3229, 0.5168, 0.1631], ["O", 0.02, 0.82, 0.4847], ["Ta", 0.439, 0.4873, 0.3077], ["Ta", 0.9575, 0.1264, 0.8417], ["Ta", 0.5107, 0.9743, 0.0946], ["O", 0.9097, 0.5742, 0.4776], ["O", 0.3649, 0.1091, 0.4314], ["O", 0.1458, 0.8534, 0.069], ["O", 0.8002, 0.1515, 0.7611], ["O", 0.0921, 0.1278, 0.9581], ["O", 0.6386, 0.8979, 0.1649], ["O", 0.0624, 0.3843, 0.3829], ["Ta", 0.75, 0.2759, 0.0016], ["Ta", 0.333, 0.8569, 0.6704], ["O", 0.2419, 0.7992, 0.8], ["Ta", 0.0262, 0.4335, 0.9759], ["O", 0.1684, 0.2148, 0.5532], ["Y", 0.7726, 0.9079, 0.0034], ["O", 0.4334, 0.6156, 0.9907], ["O", 0.3704, 0.63, 0.3914], ["O", 0.9017, 0.7293, 0.2617], ["O", 0.2457, 0.6774, 0.599], ["O", 0.3111, 0.8689, 0.2814]]}, "structure_after_r2scan": {"lattice_angstrom": [[11.042, 0.41, -0.282], [0.41, 10.496, -0.316], [-0.282, -0.316, 11.397]], "sites_fractional": [["Y", 0.2974, 0.244, 0.8267], ["Ta", 0.2702, 0.0427, 0.3351], ["O", 0.6253, 0.526, 0.8661], ["Ta", 0.0028, 0.3803, 0.492], ["O", 0.7668, 0.6301, 0.6351], ["O", 0.0378, 0.5327, 0.5813], ["O", 0.5091, 0.3245, 0.2488], ["Ta", 0.7772, 0.1521, 0.5775], ["O", 0.2039, 0.4614, 0.8354], ["Y", 0.873, 0.5017, 0.2339], ["O", 0.9465, 0.9272, 0.1701], ["O", 0.0774, 0.2571, 0.8278], ["Ta", 0.6952, 0.2418, 0.2751], ["O", 0.5527, 0.5521, 0.6649], ["O", 0.426, 0.7526, 0.5798], ["O", 0.4162, 0.0853, 0.2377], ["O", 0.8577, 0.3111, 0.5347], ["O", 0.8998, 0.321, 0.9473], ["O", 0.4752, 0.2083, 0.7386], ["O", 0.9777, 0.5384, 0.8293], ["Ta", 0.6003, 0.599, 0.0201], ["O", 0.6448, 0.0492, 0.5908], ["Y", 0.6341, 0.0614, 0.7968], ["O", 0.6971, 0.4237, 0.3174], ["Y", 0.8187, 0.6887, 0.8236], ["O", 0.9664, 0.7457, 0.6943], ["Y", 0.873, 0.8997, 0.3494], ["O", 0.3555, 0.1268, 0.9974], ["O", 0.9893, 0.5173, 0.0757], ["O", 0.2038, 0.3583, 0.0178], ["Ta", 0.0268, 0.749, 0.1177], ["Y", 0.0961, 0.0581, 0.5934], ["Y", 0.6975, 0.4674, 0.5234], ["Y", 0.4832, 0.2167, 0.5426], ["O", 0.9314, 0.7754, 0.9731], ["O", 0.594, 0.9942, 0.9648], ["O", 0.7241, 0.8624, 0.7726], ["Y", 0.1349, 0.631, 0.7381], ["O", 0.3926, 0.409, 0.6552], ["O", 0.2646, 0.0506, 0.7425], ["O", 0.177, 0.6366, 0.0048], ["Ta", 0.5404, 0.3955, 0.7646], ["Ta", 0.3046, 0.5082, 0.9831], ["Y", 0.2209, 0.9629, 0.9543], ["O", 0.8401, 0.2859, 0.1751], ["O", 0.7079, 0.4564, 0.0727], ["O", 0.696, 0.7269, 0.9977], ["Ta", 0.9035, 0.6871, 0.5439], ["O", 0.5493, 0.6183, 0.1891], ["O", 0.0445, 0.0014, 0.7853], ["O", 0.6514, 0.3152, 0.6491], ["O", 0.7755, 0.8059, 0.4818], ["O", 0.4856, 0.4057, 0.4592], ["Y", 0.3187, 0.7307, 0.1632], ["Y", 0.3325, 0.2672, 0.1525], ["O", 0.8191, 0.1054, 0.2995], ["O", 0.4267, 0.3944, 0.8997], ["O", 0.57, 0.6105, 0.4401], ["O", 0.3957, 0.8796, 0.0628], ["O", 0.4918, 0.9336, 0.72], ["O", 0.1033, 0.0241, 0.371], ["Ta", 0.4165, 0.5602, 0.5505], ["Y", 0.0018, 0.1339, 0.2107], ["Y", 0.6246, 0.8051, 0.605], ["Y", 0.2025, 0.7373, 0.4229], ["O", 0.9014, 0.0394, 0.5236], ["O", 0.6397, 0.1864, 0.1148], ["O", 0.6556, 0.2102, 0.4339], ["O", 0.2152, 0.8913, 0.5626], ["O", 0.8184, 0.0986, 0.963], ["O", 0.6454, 0.2802, 0.8816], ["O", 0.1423, 0.6848, 0.2396], ["O", 0.1951, 0.1725, 0.2327], ["O", 0.3553, 0.4885, 0.1485], ["O", 0.0079, 0.7725, 0.4498], ["Ta", 0.5026, 0.5037, 0.3027], ["Ta", 0.9691, 0.1333, 0.871], ["Ta", 0.5032, 0.0033, 0.1001], ["O", 0.8678, 0.5392, 0.434], ["O", 0.331, 0.1084, 0.4766], ["O", 0.1596, 0.863, 0.0957], ["O", 0.8303, 0.1485, 0.7376], ["O", 0.0597, 0.0996, 0.0135], ["O", 0.637, 0.9295, 0.1839], ["O", 0.0144, 0.3583, 0.33], ["Ta", 0.7479, 0.2751, 0.015], ["Ta", 0.3354, 0.882, 0.6895], ["O", 0.2662, 0.7966, 0.8064], ["Ta", 0.0429, 0.4259, 0.9372], ["O", 0.1101, 0.2586, 0.5567], ["Y", 0.7767, 0.9127, 0.0463], ["O", 0.4263, 0.6344, 0.9858], ["O", 0.3551, 0.5877, 0.3678], ["O", 0.8907, 0.7134, 0.216], ["O", 0.2509, 0.611, 0.5799], ["O", 0.3155, 0.865, 0.3204]]}, "run_times": ["r²SCAN and HSE06 on the channel's crystal in our DFT code (8 atoms): 8 s on 16 vCPUs (Intel Xeon).", "melt, quench and vibrations of the glass with PET-MAD, 6 runs (96 atoms): 1,339 to 1,531 s each on 4 vCPUs (AMD EPYC).", "r²SCAN relaxation of the glass in our DFT code, 6 runs (96 atoms): 94 to 526 s each on 16 vCPUs (AMD EPYC, Intel Xeon).", "levels of the glass in our DFT code, once with HSE06 and twice with dielectric-dependent PBE0, 6 runs (96 atoms): 187 to 313 s each on 16 vCPUs (AMD EPYC, Intel Xeon).", "melt and quench of the insulator on the channel with PET-MAD, 10 runs (270 atoms): 645 to 1,367 s each on 16 vCPUs (AMD EPYC, Intel Xeon).", "r²SCAN relaxation of the stack in our DFT code, 10 runs (366 atoms): 173 to 616 s each on 16 vCPUs (AMD EPYC, Intel Xeon)."]}